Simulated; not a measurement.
{"formula": "Ga2SbAs", "space_group": "P-4m2", "property": "point defect", "of": {"defect": "Sb on As's site"}, "method": {"name": "HSE06 supercell at one k-point, with the atoms held where r²SCAN+rVV10 left them after a search in PBEsol, and corrected for its size", "program": "VASP 6.6.1, with our DFT code for the band gap and the permittivities, and pydefect 0.10.1 for the correction", "known_error": "This sort of defect wasn't checked systematically, but donors' levels deeper than 0.1 eV were 0.3 eV from measured ones on average, and anion vacancies' 0.5 eV."}, "notes": ["Charges from +2 to −2 were calculated, in a supercell of 48 atoms whose images lie 11.0 Å apart. There, at one mean-value k-point, away from Γ, VASP relaxed 13 defect structures with PBEsol, and then, with r²SCAN+rVV10, the best at each charge that the defect held. A relaxation stops, often at its first step in the second functional, once it is predicted to gain under 4 meV more in the first or 8 meV in the second, and that gain is counted. One that runs out of steps may have up to 50 meV left. The size correction (after Kumagai and Oba) uses a static permittivity of 15.9. Across a direct gap of only 0.32 eV that permittivity may be too large, and so the correction too small.", "An electron that might trap itself beside it wasn't sought. Only the nearest neighbours are listed, so longer bonds may be left out.", "The remaining notes are on the crystal's structure and ground state.", "The ground state's two gaps alone don't show whether spin–orbit coupling has inverted the bands.", "With spin–orbit coupling a gap in r²SCAN+rVV10 is usually too narrow, unless the bands are inverted, so it needn't be nearer the real one than the gap without."], "caution": "The crystal's structure or ground state is in some doubt; see the notes after the results.", "structure": {"cell": {"a": 4.157, "c": 5.88}, "sites": [["Ga", "2g", 0, 0.5, 0.2672], ["Sb", "1a", 0, 0, 0], ["As", "1c", 0.5, 0.5, 0.5]], "relaxed_in": "r²SCAN+rVV10", "starting_structure": "an ordered model of a disordered alloy, made by putting other elements into a structure from the Materials Project or the Crystallography Open Database and relaxing it with the learned potential PET-OMat"}, "values": {"host_band_gap_eV": 0.66, "stable_charges": [0], "transition_levels": []}, "ground_state": {"method": "r²SCAN+rVV10", "program": "our DFT code", "energy_above_hull_meV_per_atom": 35, "magnetic_order": "none"}, "notes_on_the_results": {"notes": ["VASP then ran HSE06 on one of the defect's structures and on the perfect cell, with the atoms held. Those are the states that were stable in r²SCAN or might become so, and the hybrid hasn't tested any other charge. The valence-band top is the perfect cell's highest level, moved by r²SCAN's step from its k-point to the true top, and the gap of 0.7 eV is HSE06's by our DFT code. These values leave out spin–orbit coupling, which narrows the ground state's gap by 0.18 eV.", "The defect is neutral at every Fermi level, with no level found in the gap. No positive state was found to be stable in the gap. No negative state was found to be stable in the gap.", "Counting from the valence-band top, the study from r²SCAN+rVV10's energies, in the same gap, has no level in the gap.", "At a charge of 0, it has 4 Ga at 2.62 Å, where As had 4 Ga at 2.49 Å.", "The remaining notes are on the crystal's structure and ground state.", "In r²SCAN+rVV10, a gap as narrow as this crystal's is often half the real one, or less."]}, "run_times": {"this_property": ["Our DFT code, r²SCAN single point, 2 runs (4 atoms): 5 s (96 k-points) and 7 s (392 k-points) on 4 vCPUs (AMD EPYC).", "Our DFT code, r²SCAN single point with band energies, 4 runs (4 atoms): from 7 s (216 k-points, bands at 13 k-points) to 9 s (216 k-points, bands at 138 k-points) on 4 vCPUs (AMD EPYC), summing to 30 s.", "Our DFT code, HSE06 single point with band energies (4 atoms, 245 k-points, bands at 3 k-points): 44 s on 16 vCPUs (AMD EPYC).", "Our DFT code, r²SCAN DFPT Γ-point phonons, permittivity and Born charges with their ground state (4 atoms, 392 k-points, 4,400-point k-mesh for the density and further k-points of its own for the field's response): 47 s on 16 vCPUs (AMD EPYC).", "pydefect, finite-size charge corrections, 12 runs: 2 to 3 s each on 4 vCPUs (AMD EPYC), summing to 30 s.", "Its runs, timed or not, include those on the perfect crystal, and the semilocal search for the defect's structures."]}}